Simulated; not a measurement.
{"formula": "Hf3Ga5", "space_group": "Cmcm", "property": "plasma frequency and Fermi velocity", "method": {"name": "r²SCAN", "program": "The DFT code and BoltzTraP2 26.3.1", "known_error": "In our tests on 28 metals, its plasma frequencies missed the measured ones by 13% in the median and were mostly too high, most of all in the magnets Fe and FeSn, at 1.7 and 2.6 times the measured."}, "notes": ["BoltzTraP2 interpolated the bands from 6400 irreducible k-points. The sums over the Fermi surface are at 300 K, without spin–orbit coupling. The plasma frequency is Drude's, unscreened. All electrons are taken to have one mean free path λ, which isn't calculated. Correlations that make electrons heavier are left out."], "structure": {"cell": {"a": 8.742, "b": 7.011, "c": 8.984}, "sites": [["Hf", "4c", 0, 0.1392, 0.25], ["Hf", "8e", 0.2955, 0, 0], ["Ga", "4c", 0, 0.5208, 0.25], ["Ga", "8f", 0, 0.182, 0.5504], ["Ga", "8g", 0.2092, 0.79, 0.25]], "relaxed_in": "r²SCAN", "starting_structure": "a calculated one, made by putting other elements into a structure from the Materials Project or the Crystallography Open Database and relaxing it with the learned potential PET-OMat"}, "values": {"plasma_frequency_eV": 3.31, "rms_fermi_velocity_1e5_m_per_s": 4.59, "resistivity_times_mean_free_path_1e-16_ohm_m2": 22.0, "lowest_plasma_frequency_eV": 3.16, "highest_plasma_frequency_eV": 3.58, "resistivity_times_mean_free_path_along_best_axis_1e-16_ohm_m2": 19.7, "resistivity_times_mean_free_path_along_worst_axis_1e-16_ohm_m2": 24.1}, "ground_state": {"method": "r²SCAN", "program": "dft", "energy_above_hull_meV_per_atom": 16, "magnetic_order": "none"}, "notes_on_the_results": {"notes": ["The plasma frequency is 3.58 eV along c, 3.17 along b and 3.16 along a, with a root mean square of 3.31. On their own k-mesh, these sums have 0.34 states per eV and atom at the Fermi level.", "The resistivity times λ is 19.7 × 10⁻¹⁶ Ω m² along c, 22.8 along a and 24.1 along b, with a harmonic mean of 22.0."]}, "run_times": {"this_property": ["r²SCAN single point with band energies, 15 runs (16 atoms, 192 k-points): from 20 s (bands at 64 k-points) to 4.9 min (bands at 1,600 k-points) on 16 vCPUs (Intel Xeon), summing to 25 min.", "BoltzTraP2, band interpolation and Boltzmann transport, 5 runs (16 atoms, 6 bands): from 3 s (64 irreducible k-points) to 30 s (2,352 irreducible k-points) on 4 vCPUs (AMD EPYC), summing to 47 s.", "BoltzTraP2, band interpolation and Boltzmann transport (16 atoms, 6 bands, 6,400 irreducible k-points): 2.1 min on 32 vCPUs (Intel Xeon).", "Together these used 8.0 vCPU-hours."]}}